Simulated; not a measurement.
{"formula": "PdAu14Sn", "space_group": "Amm2", "property": "Mössbauer parameters", "of": {"nucleus": "197Au"}, "method": {"name": "r²SCAN", "program": "dft", "known_error": "Those of linear gold(I) were 11 to 38% too small, and those of square-planar gold(III) up to 1.9 mm/s off, most of all where the measured one is near zero."}, "notes": ["Spin–orbit coupling is left out, which can move the gradients at and beside Au and Sn. In our tests it moved some heavy elements' by next to nothing, and Bi's in Bi₂Se₃ by over half.", "Where the asymmetry is near 1, the signs and Vzz's axis say little."], "caution": "Some of these results are doubtful; see the notes after them.", "values": {"sites": {"Au1": {"isomer_shift_mm_per_s": null, "quadrupole_splitting_mm_per_s": 0.18, "Vzz_1e21_V_per_m2": 1.64, "asymmetry": 0.2, "Vzz_axis": "along a"}, "Au2": {"isomer_shift_mm_per_s": null, "quadrupole_splitting_mm_per_s": 0.24, "Vzz_1e21_V_per_m2": 2.11, "asymmetry": 0.66, "Vzz_axis": "along a"}, "Au3": {"isomer_shift_mm_per_s": null, "quadrupole_splitting_mm_per_s": 0.12}, "Au4": {"isomer_shift_mm_per_s": null, "quadrupole_splitting_mm_per_s": 0.66, "Vzz_1e21_V_per_m2": 6.18, "asymmetry": 0.22, "Vzz_axis": "along its bonds to Au and Sn"}, "Au5": {"isomer_shift_mm_per_s": null, "quadrupole_splitting_mm_per_s": 1.06, "Vzz_1e21_V_per_m2": 8.98, "asymmetry": 0.84, "Vzz_axis": "towards a neighbouring Sn"}, "Au6": {"isomer_shift_mm_per_s": null, "quadrupole_splitting_mm_per_s": 0.15}, "Au7": {"isomer_shift_mm_per_s": null, "quadrupole_splitting_mm_per_s": 0.62, "Vzz_1e21_V_per_m2": 5.62, "asymmetry": 0.45, "Vzz_axis": "along its bonds to Au and Sn"}}}, "structure": {"cell": {"a": 9.706, "b": 5.717, "c": 10.173}, "sites": [["Pd", "2a", 0, 0, 0], ["Au", "2b", 0.5, 0, 0.1662], ["Au", "2b", 0.5, 0, 0.6666], ["Au", "4c", 0.2483, 0, 0.8333], ["Au", "4c", 0.2528, 0, 0.3315], ["Au", "4d", 0, 0.2484, 0.2499], ["Au", "4e", 0.5, 0.2497, 0.9167], ["Au", "8f", 0.25, 0.2487, 0.0822], ["Sn", "2a", 0, 0, 0.4997]], "relaxed_in": "r²SCAN", "starting_structure": "a calculated one from the Alexandria database"}, "ground_state": {"method": "r²SCAN", "program": "dft", "energy_above_hull_meV_per_atom": 28, "magnetic_order": "none"}, "notes_on_the_results": {"notes": ["The parameters are for atoms at rest. Velocities are for the γ ray of 77.3 keV. The splitting has the sign of eQVzz, for the ground level's tabulated quadrupole moment Q of +547 mb (Stone, IAEA, INDC(NDS)-0833, 2021). A site's number counts its element's sites in the structure's order.", "At Au1 the isomer shift comes out as −0.55 mm/s.", "At Au1, a coarser mesh of k-points changes the quadrupole splitting by 0.03 mm/s.", "At Au2 the isomer shift comes out as −0.98 mm/s.", "At Au2, a coarser mesh of k-points changes the quadrupole splitting by 0.05 mm/s.", "At Au3 the isomer shift comes out as −0.96 mm/s.", "At Au3, a coarser mesh of k-points changes the quadrupole splitting by 0.07 mm/s.", "So its gradient, in 10²¹ V/m², isn't given as a value: Vzz = +1.17 along a and η = 0.08.", "At Au4 the isomer shift comes out as −0.65 mm/s.", "At Au4, a coarser mesh of k-points changes the quadrupole splitting by 0.04 mm/s.", "At Au5 the isomer shift comes out as −0.15 mm/s.", "At Au5, a coarser mesh of k-points changes the quadrupole splitting by 0.08 mm/s.", "At Au6 the isomer shift comes out as −0.95 mm/s.", "At Au6, a coarser mesh of k-points changes the quadrupole splitting by 0.04 mm/s.", "So its gradient, in 10²¹ V/m², isn't given as a value: Vzz = +1.28 along a and η = 0.76.", "At Au7 the isomer shift comes out as −0.52 mm/s.", "At Au7, a coarser mesh of k-points changes the quadrupole splitting by 0.05 mm/s.", "By Löwdin's projections in the DFT code, Au4's d orbitals hold 9.76 electrons, and dxy + dx²−y² − (dxz + dyz)/2 − dz² is +0.01, with z along the axis of Vzz; Au5's d orbitals hold 9.74 electrons, and dxy + dx²−y² − (dxz + dyz)/2 − dz² is +0.05, with z along the axis of Vzz; Au7's d orbitals hold 9.76 electrons, and dxy + dx²−y² − (dxz + dyz)/2 − dz² is +0.02, with z along the axis of Vzz. These counts move charge from anions to cations, so they compare only between sites with like neighbours, and to about 0.03 electron. A positive imbalance makes Vzz more positive, but uneven p orbitals, which aren't counted, often outweigh it.", "The isomer shift is against a source in Pt, from the density at the nucleus by a straight line that is fitted to the measured shifts of 12 sites. It misses those by nearly a fifth of their range, so the shift isn't given as a value."]}, "run_times": {"this_property": ["r²SCAN single point with electric field gradients (16 atoms, 847 k-points): 60 s on 16 vCPUs (Intel Xeon).", "r²SCAN single point with electric field gradients on a coarser k-mesh as a check (16 atoms, 320 k-points): 2.6 min on 4 vCPUs (Intel Xeon).", "r²SCAN single point (16 atoms, 768 k-points): 2.2 min on 16 vCPUs (Intel Xeon).", "Together these used 62 vCPU-minutes."]}}